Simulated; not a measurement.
{"formula": "NiRh2Pd2", "space_group": "P-3m1", "property": "magnetic ground state among collinear orders", "method": {"name": "r²SCAN", "program": "dft", "known_error": "On metals of V to Ni other than oxides and halides in our tests, it told rightly whether a magnet has a net moment or is an antiferromagnet in 82 of 96, made strong magnets' net moments 14% too large on average, and gave moments to 13 of 22 that have no magnetic order. Its competing phases and elements may have used any of our builds. Put on one zero, their energies agreed within 0.13 meV per atom in nine of ten, but about one magnetic run in fifty ended in another state."}, "notes": ["The moments are spins alone, and a site's is that within a sphere whose radius is about 0.4 of its atom's shortest bond.", "Moments that are too large can reverse the polarisation's sign, as they do in iron.", "In our tests r²SCAN made most magnetic metals' net moments too large, a few by over half. A weak moment can be several times too large, and even a large one may not be real."], "caution": "Some of these results are doubtful; see the notes after them.", "values": {"magnetic_order": "ferromagnetic", "kind_of_order_is_decided_in_this_method": false, "net_moment_μB_per_formula_unit": 3.4, "magnetisation_T": 0.57, "site_moments_μB": {"Ni": 1.12, "Rh": 0.88, "Pd": 0.34}, "spin_polarisation_at_fermi_level_percent": -19, "list_of_orders": [{"order": "parallel spins (1.1 μB on Rh)", "energy_meV_per_magnetic_atom": 0}, {"order": "Ni opposed to Rh (spins opposed in none of the Rh–Rh pairs at 2.66 Å, none of the Ni–Ni pairs at 2.72 Å and all of the Ni–Rh pairs at 4.64 Å) (0.7 μB on Rh)", "energy_meV_per_magnetic_atom": 6.3}, {"order": "Ni opposed to Rh (spins opposed in none of the Rh–Rh pairs at 2.66 Å, none of the Ni–Ni pairs at 2.72 Å and all of the Ni–Rh pairs at 4.64 Å) (0.6 μB on Rh)", "energy_meV_per_magnetic_atom": 6.3}]}, "structure": {"cell": {"a": 2.713, "c": 10.888}, "sites": [["Ni", "1a", 0, 0, 0], ["Rh", "2d", "1/3", "2/3", 0.4011], ["Pd", "2d", "1/3", "2/3", 0.8099]], "relaxed_in": "r²SCAN", "starting_structure": "a calculated one from the Alexandria database"}, "ground_state": {"method": "r²SCAN", "program": "dft", "energy_above_hull_meV_per_atom": 79}, "notes_on_the_results": {"notes": ["By their coarse meshes of k-points, the list's energies can be several meV off.", "The polarisation is averaged over about 0.1 eV, and is negative since it favours the minority spin.", "The magnetic order is undecided, since the lowest states are too close to rank with confidence. One of them has opposed spins and no net moment, and the values are for another.", "This is the lowest state found from 13 collinear starts. The list's distances and energies, per Ni or Rh atom, are from rougher runs with fewer k-points, on the structure relaxed from parallel spins. With the two compared states relaxed and with the full k-points, the best other state lies 3.5 meV per Ni or Rh atom higher. The list leaves out further states, from +8.0 up.", "The ground state leaves out spin–orbit coupling, which is strong on Rh, and can change or remove the moments, and with them the order and any gap."]}}